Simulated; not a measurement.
{"fragment": "cyclo[C(CH3)CH2CH2CHCH]", "formula": "C6H9", "face": "Ir(100)", "about": "Part of a network of reactions for the thermal atomic layer deposition of Ir on itself. The slab was cut from the crystal at rev-vdW-DF2's lattice (a = 3.859 Å), and is 7.7 Å thick, with its lowest 60% of atoms held. In rev-vdW-DF2 its surface energy is 22% above that of the lowest face that was tried, (111). In rev-vdW-DF2's tests of this slab with Cl, CO and an adatom, a finer k-mesh than the energies' moved an energy of adsorption by up to 0.009 eV (0.5%), a wider cell (where the site was the same) by 0.02 eV (0.9%), and more held layers by 0.06 eV (3.3%), where the percentages are of those energies' mean size. This face is as it was cut. A real clean Ir(100) takes on a denser, nearly hexagonal top layer, which many adsorbates undo, and which wasn't calculated.", "method": "Plane-wave PAW DFT. rev-vdW-DF2 made the structures and vibrations, from starts that learned potentials proposed, and r²SCAN+rVV10, optB88-vdW and RPBE are single points on those structures. optB88-vdW is close kin to rev-vdW-DF2, so their agreement shows little, and RPBE has no dispersion, so it binds large fragments too weakly. A star marks what is adsorbed. Each fragment is alone in its cell on a clean face, where a film that grows is crowded and rough. Energies are electronic, with no zero-point energy unless they say so. The slab is Ir80, with its lowest 48 atoms held, in a cell of 1.19 nm² by 25 Å, with a dipole correction. Its k-mesh is 2×2 shifted for structures and 3×3 shifted for energies, which are extrapolated from a Gaussian smearing of 0.2 eV. Each energy had a search for lower electronic states. rev-vdW-DF2's also tested for a magnet, and the other methods have spin only where it found one. Free molecules and solids were relaxed in rev-vdW-DF2 too, in cells and meshes of their own, and each method has one cutoff for them and the slab. Atoms count as bonded within 1.22 times the sum of their covalent radii plus 0.1 Å, and hollows of different stacking aren't told apart. Wavenumbers are with the slab held still, so by the reduced mass the stretch of a bond to one of its atoms is too low, by up to about half where that atom is much the lighter.", "search": "The learned potential PET-MAD relaxed 112 starts, which were made by docking it at random sites. It then tried 96 changes to the lowest. Another learned potential relaxed 144 more starts. DFT relaxed 5 of the proposed structures.", "known_errors": ["Against 9 binding energies of H, O and small molecules on Ru, Rh and Ir, derived from measurements, the mean absolute error was 0.33 eV (29% of the mean size) in rev-vdW-DF2, 0.49 (43%) in r²SCAN+rVV10, 0.33 (29%) in optB88-vdW and 0.29 (25%) in RPBE. In rev-vdW-DF2, all of them were too strong. RPBE's error is mostly that of NH₃ and two alkanes, which it binds too weakly or not at all. In rev-vdW-DF2, 7 differences between them of over 0.2 eV (0.61 on average) were 25% off, and 100% had the right sign. So rev-vdW-DF2 missed our pass mark (0.2 eV and 25%, with differences under 50% off and 85% right in sign). Trends between faces are barely tested. No measured case had a halogen, a precursor or a large ligand, or was on Mo or a compound.", "A random 75 early fragments were searched again, about three times as hard and from another seed. In rev-vdW-DF2 that found a state over 0.1 eV lower (3% of a mean formation energy) in 6 of them, by at most 0.8 eV. The larger ones among them had had about 50 to 65 starts on PET-MAD, where later ones have 112."], "first_starts_that_became_something_else_on_PET-MAD": {"cyclo[C(CH3)CCCH2CH2]* + 2 H*": 7, "cyclo[C(CH3)CCHCH2CH2]* + H*": 5, "cyclo[C(CH)(CH3)CH2CH2CH]*": 1, "cyclo[C(CH3)CH2CH2CCH]* + H*": 1, "others": 1}, "formation_energy_eV": {"reaction": "6 CH4(g) → cyclo[C(CH3)CH2CH2CHCH]* + 7.5 H2(g)", "rev-vdW-DF2": 3.61, "r²SCAN+rVV10": 3.99, "optB88-vdW": 3.69, "RPBE": 5.95, "range": "2.34 eV, 54% of their mean size (0.38 eV without RPBE)", "signs": "agree"}, "in_rev-vdW-DF2": {"bonded": "C to 1 Ir (×3); H to 1 Ir", "bonds_to_the_slab_Å": {"C5–Ir(s)": [2.18], "C6–Ir(s)": [2.12], "C8–Ir(s)": [2.17], "H15–Ir(s)": [1.88]}, "own_bonds_Å": {"C1–C5": 1.52, "C5–C6": 1.52, "C6–C8": 1.5, "C8–C10": 1.53, "C5–C13": 1.54, "C10–C13": 1.53, "C13–H15": 1.17}, "bader_charge_e": -0.09, "bader_charges_e": {"C1": 0.02, "C5": -0.08, "C6": -0.11, "C8": -0.1, "C10": 0.04, "C13": -0.01}, "work_function_eV": {"clean": 5.81, "with_it": 4.87}, "d_band_centre_of_the_bonded_atoms_when_clean_eV": -2.02, "largest_move_of_a_slab_atom_Å": 0.09, "wavenumbers_cm-1": "89 113 127 216 229 261 279 324 417 468 580 638 661 754 789 868 882 908 909 944 986 996 1024 1044 1067 1134 1157 1175 1198 1257 1273 1347 1416 1418 1426 1441 2171 2884 2886 2941 2951 2962 2992 2999 3006", "poses_and_their_eV_above_it_on_the_structures_mesh": [["C to 1 Ir (×3); H to 1 Ir", 0.0], ["C to 1 Ir (×3)", 0.03]], "structure_Å": "C1 0.00 0.00 3.02; H2 -0.42 0.97 2.71; H3 1.10 0.08 3.01; H4 -0.32 -0.19 4.06; C5 -0.49 -1.12 2.12; C6 -2.00 -1.22 1.99; H7 -2.56 -0.49 2.61; C8 -2.40 -2.66 2.11; H9 -3.42 -2.81 2.50; C10 -1.30 -3.30 2.97; H11 -1.20 -4.39 2.85; H12 -1.54 -3.10 4.03; C13 -0.04 -2.52 2.58; H14 0.72 -2.46 3.38; H15 0.59 -3.15 1.83; Ir(s) 0.16 -0.70 0.08; Ir(s) -2.53 -0.68 0.01; Ir(s) -2.54 -3.38 0.07; Ir(s) 0.22 -3.44 0.01"}, "run_times": ["a search for a fragment's poses with the learned potential PET-MAD (95 atoms): 885 s on 16 vCPUs (AMD EPYC).", "relaxations with a learned potential, and not DFT (95 atoms): 17 s on one shared H100.", "rev-vdW-DF2 relaxation of a slab, 6 runs (80 to 95 atoms): 58 to 671 s each on 16 vCPUs (AMD EPYC, Intel Xeon).", "rev-vdW-DF2 single point on a slab, with a search for lower electronic states, 3 runs (80 to 95 atoms): 29 to 641 s each on 16 vCPUs (AMD EPYC).", "r²SCAN+rVV10 single point on a slab, with a search for lower electronic states, 2 runs (80 to 95 atoms): 193 to 315 s each on 16 vCPUs (AMD EPYC).", "optB88-vdW single point on a slab, with a search for lower electronic states, 2 runs (80 to 95 atoms): 49 to 75 s each on 16 vCPUs (AMD EPYC).", "RPBE single point on a slab, with a search for lower electronic states, 2 runs (80 to 95 atoms): 56 to 140 s each on 16 vCPUs (AMD EPYC, Intel Xeon).", "rev-vdW-DF2 force constants of an adsorbate by finite differences in the DFT code, 3 runs (95 atoms): 730 to 2,240 s each on 16 vCPUs (AMD EPYC, Intel Xeon)."]}